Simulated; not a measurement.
{"series": "Guests put into the same voids of amorphous Ni₆₀Nb₄₀, in which only the guest changes", "guest": "Li", "host": "amorphous Ni₆₀Nb₄₀", "what": "One extra Li atom, put in turn into each cell's roomiest void and the roomiest that lies 4.5 Å or more from that, and the lowest way that was found out of the place in which it comes to rest. That can be the site of a host atom, which it has pushed away. These are single hops, often uphill or with neighbours moving too, and not a path across the film.", "method": "Plane-wave PAW DFT in our DFT code, in neutral cells at the host's own lattice, with a Gaussian smearing of 0.1 eV and no vibrational terms. r²SCAN relaxed the atoms to about 0.025 eV/Å, and ran climbing-image elastic bands to 0.06, at the one k-point (¼, ¼, ¼) and without the program's default test that a top has only one unstable direction. Its energies are single points with a search for lower electronic states, on a shifted 2×2×2 mesh, with a smooth cutoff centred on 510 eV, and are extrapolated to no smearing. PBEsol and RPBE have the same structures, scaled to the host's volume in that functional, with no relaxation or search of their own, so a very low barrier can come out negative. They start from r²SCAN's state, or for a foreign guest from V to Ni afresh, with a moment on it.", "search": "The learned potential PET-MAD-S 1.6 let the guest fall, up to six times, to any lower state that it found within 2 Å or behind a barrier under 0.3 eV. It then pulled it in up to 16 directions until it rested in a well 2 Å or more away, and relaxed up to six of those paths. r²SCAN ran up to four of the lowest. From r²SCAN's start, another learned potential then made bands to up to 32 points around the guest, and r²SCAN ran up to three of the lowest. Where r²SCAN met a lower start, both searches proposed again from there, for up to six rounds in all. r²SCAN's lowest band from the last start that moves the guest 1.8 Å or more is given, with any that ends in a well preferred.", "definitions": "The solution energy is the cell's with the guest, less the host's and that of an atom of the guest's element. Where the host relaxed to a lower state once the guest was taken out, that state is the reference (host_settled_by_eV). The barrier is the path's top over its start, and the top over the element is the sum of those two. Any settling of the glass along the path counts in its top and end. An element's reference is its crystal, relaxed in each functional: body-centred cubic Li. A rate is (kT/h) exp(−barrier/kT), with that prefactor assumed, for a guest that is already at the start. It ignores the hop back, and so is no rate of diffusion. Neighbours lie within 0.45 Å of the sum of the two covalent radii. Charges and volumes are Bader's, and are null where the program warned of unstable basins at or beside the guest, and for Be, whose charges proved erratic. Moments are Hirshfeld's, and in a host that is otherwise no magnet a small one on the cell alone may be an artefact. atoms_near lists those within 3.6 Å of the guest, by their x, y and z from it in Å. band is at the one k-point, and gives each image's distance of the guest from its start in Å, and its energy in eV. Of the other bands, an unfinished one was usually stopped as too high, so its top is no saddle, and one to no well ends under 0.05 eV below its top. band's_warnings are the program's own codes. estimated_change_at_a_relaxed_volume_eV comes from the pressures and the bulk modulus, and isn't included in any value.", "lab_check": "This missed its check. In 16 scored cases in glasses of metals alone, the main method's mean barrier was on average 48% from the measured activation energy of diffusion (Hahn et al., 1987; Dörner and Mehrer, 1991; Sharma et al., 1994; Faupel et al., 2003; Rigoni et al., 2024), and too low in all, where our mark was 20%. So these single hops' barriers and rates shouldn't be taken for those of long-range diffusion. Changes between guests in one glass were off by a mean of 0.18 eV, or 65% of their measured size, and 8 of the 8 over 0.3 eV had the right sign. Ag's mean barrier in CuZr was 32% over a doubtful measurement that we had set aside beforehand. No solution energy was checked.", "known_errors": "Sites differ, so in nitrides and carbides a case's mean solution energy has a standard error of about 0.24 eV (34% of its typical size), and its mean barrier one of 0.23 eV (18%). In other hosts those are 0.16 eV (26%) and 0.18 eV (16%). A missed path leaves a barrier too high, and a missed site leaves a solution energy too high and usually its barrier too low. A settling of the glass that no run exposed counts as binding, and leaves a solution energy too low. The later rounds of the search lowered the first round's top by over 0.1 eV in 161 of 791 voids. In 5% of hops the motion across the top is chiefly the host's, so the barrier of the guest's own step may differ. In 15 cases, a search twice as hard from another seed moved 90 solution energies by a mean of 0.24 eV (31% of their mean size): 22 down and 14 up by over 0.1 eV, and at worst by 2.0. It moved 88 barriers by a mean of 0.29 eV (22% of their mean size): 22 down and 24 up by over 0.1 eV, and at worst by 2.5. It moved those 15 cases' mean barriers by a mean of 0.16 eV (12% of their mean size). Going from the one k-point to the mesh moved 1309 barriers of voids and vacancies by a mean of 0.05 eV (5% of their mean size), and a 3×3×3 mesh then moved 16 voids' barriers by a mean of 0.02 eV (1% of their mean size). VASP's r²SCAN, on the same structures, differed from 23 barriers by a mean of 0.005 eV (0.5% of their mean size). The test of a top's order left 13 voids' barriers unchanged, 12 of them in metallic glasses. Three more, in trial cells of nitrides, gave no comparison, as the repeat found a lower start. No larger cell was tried.", "the_host": {"cells": "3 periodic cells with no surface, chosen from four or five for a low energy and no strong Bragg peak, though so small a cell can be partly ordered or demixed. Learned potentials quenched them from the melt (NEP89, under 1 GPa, at about 1, 2 and 6 K/ps). The learned PET-MAD-S 1.6 annealed each briefly and kept whichever of 580 or more local disturbances, swaps of unlike atoms among them, lowered it, and r²SCAN relaxed it to about zero stress. Such a glass can still settle further, and a deposited film can be more porous, less pure or crystalline.", "atoms_in_a_cell": {"Nb": 40, "Ni": 60}, "in_r²SCAN_without_spin": {"density_g_cm3": 8.9, "one_cell's_rough_bulk_modulus_GPa": 210, "states_at_the_Fermi_level_per_eV_and_atom": 0.9, "mean_Bader_charges_e": {"Nb": 0.94, "Ni": -0.62}}}, "over_the_voids": {"solution_energy_eV": {"count": 6, "mean": {"PBEsol": 0.97, "RPBE": 0.9}, "r²SCAN's_range": [0.07], "r²SCAN's_standard_error": 0.3, "methods'_agreement_beyond_0.05_eV": {"on_each_member's_sign": {"agree": 6, "disagree": 0}, "on_each_pair's_order": {"agree": 14, "disagree": 0, "too_close_to_tell": 1}}}, "barrier_eV": {"count": 6, "mean": {"r²SCAN": 1.0, "PBEsol": 1.0, "RPBE": 0.92}, "r²SCAN's_range": [1.6], "r²SCAN's_standard_error": 0.18, "methods'_agreement_beyond_0.05_eV": {"on_each_member's_sign": {"agree": 6, "disagree": 0}, "on_each_pair's_order": {"agree": 14, "disagree": 0, "too_close_to_tell": 1}}}, "top_over_the_element_eV": {"count": 6, "mean": {"r²SCAN": 1.98, "PBEsol": 1.97, "RPBE": 1.82}, "r²SCAN's_range": [1.57], "r²SCAN's_standard_error": 0.15, "methods'_agreement_beyond_0.05_eV": {"on_each_member's_sign": {"agree": 6, "disagree": 0}, "on_each_pair's_order": {"agree": 14, "disagree": 0, "too_close_to_tell": 1}}}}, "voids": [{"cell": 1, "doubts": ["Some of these results are doubtful; see the notes after them."], "barrier_eV": {"PBEsol": 0.59, "RPBE": 0.49}, "end_over_start_eV": {"PBEsol": 0.19, "RPBE": 0.1}, "log10_of_the_hop's_rate_per_s": {"100 °C": {"r²SCAN": 6.3, "PBEsol": 4.9, "RPBE": 6.2, "spread": 1.4}, "400 °C": {"r²SCAN": 9.5, "PBEsol": 8.7, "RPBE": 9.5, "spread": 0.8}}, "in_r²SCAN": {"start's_distance_from_the_void_Å": 0.5, "at_the_start": {"neighbours": {"Nb": {"count": 5, "shortest_Å": 2.34, "mean_Å": 2.54}, "Ni": {"count": 5, "shortest_Å": 2.07, "mean_Å": 2.46}}, "charge_e": 0.78, "volume_Å³": 2.5, "moment_μB": 0.0, "atoms_near": "Ni 1.57 -0.70 1.14; Ni 1.82 -0.04 -1.25; Nb -1.60 -1.70 0.10; Nb -1.02 1.62 1.43; Ni -2.25 0.65 -0.96; Nb -0.29 1.89 -1.68; Nb -0.18 -1.25 -2.27; Ni -0.54 -0.62 2.55; Ni 1.14 -2.52 -0.54; Nb 2.03 1.95 0.18; Nb 0.36 -2.90 1.97; Nb 1.55 0.69 3.10"}, "host_atoms_displaced_over_1_Å_at_the_start": {}, "rise_in_the_cell's_pressure_on_insertion_GPa": 1.6, "estimated_change_at_a_relaxed_volume_eV": {"solution_energy": -0.05, "barrier": -0.02}, "at_the_top": {"neighbours": {"Nb": {"count": 5, "shortest_Å": 2.27, "mean_Å": 2.49}, "Ni": {"count": 3, "shortest_Å": 2.19, "mean_Å": 2.25}}, "charge_e": 0.77, "volume_Å³": 2.5, "moment_μB": 0.0}, "moving_most_across_the_top": "the guest", "at_the_end": {"neighbours": {"Nb": {"count": 4, "shortest_Å": 2.56, "mean_Å": 2.67}, "Ni": {"count": 5, "shortest_Å": 2.28, "mean_Å": 2.37}}, "charge_e": 0.81, "volume_Å³": 2.7, "moment_μB": 0.0}, "jump_Å": 3.53, "neighbours_left_behind": 7, "other_atoms_that_moved_over_1_Å": ["Nb 1.7"], "band": [[0.0, 0.0], [0.2, 0.34], [0.7, 0.55], [1.2, 0.34], [1.6, -0.22], [1.8, -0.54], [2.4, -0.31], [2.8, -0.1], [3.1, 0.07], [3.3, 0.19], [3.5, 0.14]], "band's_warnings": ["neb_end_point"], "other_bands'_tops_eV": ["0.67", "0.82", "0.82", "1.16", "0.67 (unfinished)"], "moved_with_spin": false, "rise_in_the_cell's_pressure_from_start_to_top_GPa": 0.3}, "notes_on_the_results": {"doubts": ["Between its ends the band dips 0.5 eV below both, so the barrier isn't that of leaving the lowest state on the way."]}}, {"cell": 1, "solution_energy_eV": {"r²SCAN": 0.07, "PBEsol": 0.08, "RPBE": 0.13}, "barrier_eV": {"r²SCAN": 1.6, "PBEsol": 1.55, "RPBE": 1.37}, "top_over_the_element_eV": {"r²SCAN": 1.67, "PBEsol": 1.63, "RPBE": 1.5}, "end_over_start_eV": {"r²SCAN": 1.36, "PBEsol": 1.26, "RPBE": 1.13}, "log10_of_the_hop's_rate_per_s": {"100 °C": {"r²SCAN": -8.7, "PBEsol": -8.0, "RPBE": -5.7, "spread": 3.0}, "400 °C": {"r²SCAN": 1.2, "PBEsol": 1.6, "RPBE": 2.9, "spread": 1.7}}, "in_r²SCAN": {"start's_distance_from_the_void_Å": 0.4, "at_the_start": {"neighbours": {"Nb": {"count": 4, "shortest_Å": 2.72, "mean_Å": 2.79}, "Ni": {"count": 6, "shortest_Å": 2.16, "mean_Å": 2.29}}, "charge_e": 0.8, "volume_Å³": 2.5, "moment_μB": 0.0, "atoms_near": "Ni -0.02 -2.05 0.66; Ni -1.37 0.92 1.46; Ni 1.54 0.72 -1.42; Ni -0.95 0.45 -2.04; Ni 1.19 1.62 1.18; Ni 0.39 -1.70 -1.80; Nb -0.18 2.62 -0.70; Nb -2.39 -1.19 -0.54; Nb 2.46 -1.37 -0.14; Nb 1.18 -0.69 2.54; Nb -2.78 1.85 -0.58; Nb -1.93 -1.45 2.45; Ni 3.26 0.56 1.37"}, "host_atoms_displaced_over_1_Å_at_the_start": {}, "rise_in_the_cell's_pressure_on_insertion_GPa": 1.33, "estimated_change_at_a_relaxed_volume_eV": {"solution_energy": -0.03, "barrier": -0.03}, "at_the_top": {"neighbours": {"Nb": {"count": 5, "shortest_Å": 2.38, "mean_Å": 2.93}, "Ni": {"count": 4, "shortest_Å": 2.08, "mean_Å": 2.31}}, "charge_e": 0.81, "volume_Å³": 2.8, "moment_μB": 0.0, "atoms_near": "Ni -1.87 0.72 -0.58; Ni 1.30 1.59 -0.60; Ni -0.23 -1.96 -1.15; Nb 1.66 -1.26 1.15; Ni -1.84 0.29 2.02; Nb -2.03 -1.69 0.80; Nb -0.42 2.48 1.27; Ni 0.36 0.50 2.92; Ni 2.21 1.28 1.77; Ni 3.19 0.29 -0.33; Ni 1.40 0.45 -2.97; Nb -0.32 2.30 -2.39; Ni -0.99 0.01 -3.20; Nb 2.31 -1.61 -1.82; Ni 0.05 -3.36 0.85"}, "moving_most_across_the_top": "the guest", "at_the_end": {"neighbours": {"Nb": {"count": 4, "shortest_Å": 2.31, "mean_Å": 2.63}, "Ni": {"count": 6, "shortest_Å": 2.21, "mean_Å": 2.38}}, "charge_e": 0.8, "volume_Å³": 2.5, "moment_μB": 0.0}, "jump_Å": 2.52, "neighbours_left_behind": 6, "other_atoms_that_moved_over_1_Å": [], "band": [[0.0, 0.0], [0.2, 0.11], [0.5, 0.44], [0.8, 0.94], [1.2, 1.34], [1.7, 1.58], [2.2, 1.42], [2.5, 1.32]], "other_bands'_tops_eV": ["1.58", "1.58", "1.80 (to no well)"], "proposed_paths_that_gave_no_band": 1, "moved_with_spin": false, "rise_in_the_cell's_pressure_from_start_to_top_GPa": 0.46}}, {"cell": 2, "took_the_site_of_a_host_atom": "Nb", "solution_energy_eV": {"r²SCAN": 1.49, "PBEsol": 1.47, "RPBE": 1.3}, "barrier_eV": {"r²SCAN": 0.85, "PBEsol": 0.81, "RPBE": 0.8}, "top_over_the_element_eV": {"r²SCAN": 2.34, "PBEsol": 2.27, "RPBE": 2.1}, "end_over_start_eV": {"r²SCAN": 0.07, "PBEsol": 0.02}, "log10_of_the_hop's_rate_per_s": {"100 °C": {"r²SCAN": 1.4, "PBEsol": 2.0, "RPBE": 2.2, "spread": 0.8}, "400 °C": {"r²SCAN": 6.8, "PBEsol": 7.1, "RPBE": 7.2, "spread": 0.4}}, "in_r²SCAN": {"start's_distance_from_the_void_Å": 1.5, "at_the_start": {"neighbours": {"Nb": {"count": 6, "shortest_Å": 2.55, "mean_Å": 2.71}, "Ni": {"count": 6, "shortest_Å": 2.41, "mean_Å": 2.65}}, "charge_e": 0.81, "volume_Å³": 2.8, "moment_μB": 0.0}, "host_atoms_displaced_over_1_Å_at_the_start": {"Nb": 1, "Ni": 1}, "rise_in_the_cell's_pressure_on_insertion_GPa": 1.81, "estimated_change_at_a_relaxed_volume_eV": {"solution_energy": -0.07, "barrier": 0.01}, "at_the_top": {"neighbours": {"Nb": {"count": 5, "shortest_Å": 2.35, "mean_Å": 2.7}, "Ni": {"count": 5, "shortest_Å": 2.19, "mean_Å": 2.53}}, "charge_e": 0.79, "volume_Å³": 2.7, "moment_μB": 0.0}, "moving_most_across_the_top": "the guest", "at_the_end": {"neighbours": {"Nb": {"count": 5, "shortest_Å": 2.32, "mean_Å": 2.82}, "Ni": {"count": 6, "shortest_Å": 2.13, "mean_Å": 2.37}}, "charge_e": 0.79, "volume_Å³": 2.5, "moment_μB": 0.0}, "jump_Å": 3.09, "neighbours_left_behind": 7, "other_atoms_that_moved_over_1_Å": ["Nb 1.7", "Ni 1.4"], "band": [[0.0, 0.0], [0.1, 0.15], [0.1, 0.19], [0.5, 0.43], [1.0, 0.71], [1.5, 0.81], [2.2, 0.55], [2.6, 0.22], [3.1, 0.05]], "other_bands'_tops_eV": ["0.84", "0.84", "1.49 (unfinished)", "1.55 (unfinished)", "1.62 (unfinished)"], "moved_with_spin": false, "rise_in_the_cell's_pressure_from_start_to_top_GPa": -0.12}}, {"cell": 2, "took_the_site_of_a_host_atom": "Ni", "solution_energy_eV": {"r²SCAN": 1.42, "PBEsol": 1.43, "RPBE": 1.25}, "barrier_eV": {"r²SCAN": 0.69, "PBEsol": 0.65, "RPBE": 0.7}, "top_over_the_element_eV": {"r²SCAN": 2.11, "PBEsol": 2.08, "RPBE": 1.95}, "end_over_start_eV": {"r²SCAN": 0.45, "PBEsol": 0.39, "RPBE": 0.41}, "log10_of_the_hop's_rate_per_s": {"100 °C": {"r²SCAN": 3.5, "PBEsol": 4.1, "RPBE": 3.5, "spread": 0.6}, "400 °C": {"r²SCAN": 7.9, "PBEsol": 8.3, "RPBE": 7.9, "spread": 0.4}}, "in_r²SCAN": {"start's_distance_from_the_void_Å": 3.6, "at_the_start": {"neighbours": {"Nb": {"count": 5, "shortest_Å": 2.54, "mean_Å": 2.86}, "Ni": {"count": 7, "shortest_Å": 2.25, "mean_Å": 2.55}}, "charge_e": 0.82, "volume_Å³": 2.8, "moment_μB": 0.0}, "host_atoms_displaced_over_1_Å_at_the_start": {"Ni": 1}, "rise_in_the_cell's_pressure_on_insertion_GPa": 1.9, "estimated_change_at_a_relaxed_volume_eV": {"solution_energy": -0.07, "barrier": 0.02}, "at_the_top": {"neighbours": {"Nb": {"count": 5, "shortest_Å": 2.3, "mean_Å": 2.55}, "Ni": {"count": 5, "shortest_Å": 2.24, "mean_Å": 2.49}}, "charge_e": 0.79, "volume_Å³": 2.6, "moment_μB": 0.0}, "moving_most_across_the_top": "the guest", "at_the_end": {"neighbours": {"Nb": {"count": 5, "shortest_Å": 2.33, "mean_Å": 2.5}, "Ni": {"count": 4, "shortest_Å": 2.26, "mean_Å": 2.36}}, "charge_e": 0.78, "volume_Å³": 2.5, "moment_μB": 0.0}, "jump_Å": 2.92, "neighbours_left_behind": 8, "other_atoms_that_moved_over_1_Å": ["Ni 1.7"], "band": [[0.0, 0.0], [0.3, 0.14], [0.6, 0.3], [0.9, 0.27], [1.3, 0.37], [1.7, 0.49], [2.0, 0.67], [2.3, 0.77], [2.6, 0.65], [2.9, 0.53]], "other_bands'_tops_eV": ["0.77", "0.97 (unfinished)", "0.97 (unfinished)", "0.98 (unfinished)", "1.42 (unfinished)"], "moved_with_spin": false, "rise_in_the_cell's_pressure_from_start_to_top_GPa": -0.26}}, {"cell": 3, "took_the_site_of_a_host_atom": "Ni", "solution_energy_eV": {"RPBE": 0.34}, "barrier_eV": {"PBEsol": 1.41, "RPBE": 1.33}, "top_over_the_element_eV": {"PBEsol": 1.76, "RPBE": 1.67}, "end_over_start_eV": {"RPBE": 1.22}, "log10_of_the_hop's_rate_per_s": {"100 °C": {"r²SCAN": -6.5, "PBEsol": -6.2, "RPBE": -5.0, "spread": 1.5}, "400 °C": {"r²SCAN": 2.4, "PBEsol": 2.6, "RPBE": 3.2, "spread": 0.8}}, "in_r²SCAN": {"start's_distance_from_the_void_Å": 2.4, "at_the_start": {"neighbours": {"Nb": {"count": 4, "shortest_Å": 2.63, "mean_Å": 2.81}, "Ni": {"count": 6, "shortest_Å": 2.19, "mean_Å": 2.35}}, "charge_e": 0.81, "volume_Å³": 2.7, "moment_μB": 0.0}, "host_atoms_displaced_over_1_Å_at_the_start": {"Ni": 1}, "rise_in_the_cell's_pressure_on_insertion_GPa": 1.45, "estimated_change_at_a_relaxed_volume_eV": {"solution_energy": -0.04, "barrier": -0.01}, "at_the_top": {"neighbours": {"Nb": {"count": 4, "shortest_Å": 2.31, "mean_Å": 2.56}, "Ni": {"count": 6, "shortest_Å": 2.2, "mean_Å": 2.58}}, "charge_e": 0.8, "volume_Å³": 2.7, "moment_μB": 0.0}, "moving_most_across_the_top": "the guest", "at_the_end": {"neighbours": {"Nb": {"count": 4, "shortest_Å": 2.34, "mean_Å": 2.45}, "Ni": {"count": 5, "shortest_Å": 2.2, "mean_Å": 2.41}}, "charge_e": 0.79, "volume_Å³": 2.5, "moment_μB": 0.0}, "jump_Å": 2.28, "neighbours_left_behind": 6, "other_atoms_that_moved_over_1_Å": ["Ni 1.9"], "band": [[0.0, 0.0], [0.4, 0.2], [0.8, 0.74], [1.3, 1.28], [1.7, 1.49], [2.0, 1.42], [2.3, 1.37]], "other_bands'_tops_eV": ["1.49", "1.60", "1.71 (unfinished)", "1.97 (unfinished)", "1.99 (unfinished)"], "moved_with_spin": false, "rise_in_the_cell's_pressure_from_start_to_top_GPa": 0.15}}, {"cell": 3, "solution_energy_eV": {"r²SCAN": 0.61, "PBEsol": 0.58, "RPBE": 0.57}, "barrier_eV": {"r²SCAN": 0.95, "PBEsol": 1.01, "RPBE": 0.85}, "top_over_the_element_eV": {"r²SCAN": 1.57, "PBEsol": 1.59, "RPBE": 1.42}, "end_over_start_eV": {"r²SCAN": 0.59, "PBEsol": 0.6, "RPBE": 0.46}, "log10_of_the_hop's_rate_per_s": {"100 °C": {"r²SCAN": 0.0, "PBEsol": -0.8, "RPBE": 1.4, "spread": 2.2}, "400 °C": {"r²SCAN": 6.0, "PBEsol": 5.6, "RPBE": 6.8, "spread": 1.2}}, "in_r²SCAN": {"start's_distance_from_the_void_Å": 0.5, "at_the_start": {"neighbours": {"Nb": {"count": 4, "shortest_Å": 2.44, "mean_Å": 2.69}, "Ni": {"count": 6, "shortest_Å": 2.11, "mean_Å": 2.35}}, "charge_e": 0.8, "volume_Å³": 2.6, "moment_μB": 0.0, "atoms_near": "Ni -1.34 -0.78 -1.43; Ni -0.51 -0.15 2.16; Ni -0.34 -2.18 0.41; Ni 2.27 0.44 0.11; Nb 0.39 2.22 0.94; Ni -1.45 1.82 -0.97; Ni -2.44 -0.55 0.91; Nb 0.62 1.38 -2.25; Nb 1.26 -1.56 -1.90; Nb 1.67 -1.46 1.80; Ni 1.79 0.84 2.68"}, "host_atoms_displaced_over_1_Å_at_the_start": {}, "rise_in_the_cell's_pressure_on_insertion_GPa": 1.29, "estimated_change_at_a_relaxed_volume_eV": {"solution_energy": -0.04, "barrier": -0.05}, "at_the_top": {"neighbours": {"Nb": {"count": 5, "shortest_Å": 2.61, "mean_Å": 2.89}, "Ni": {"count": 5, "shortest_Å": 2.22, "mean_Å": 2.43}}, "charge_e": 0.82, "volume_Å³": 2.9, "moment_μB": 0.0, "atoms_near": "Ni 1.39 1.31 1.13; Ni -2.27 0.19 -0.37; Ni -1.34 -1.34 1.34; Nb 0.33 -1.96 -1.68; Ni 0.66 -2.47 0.67; Ni 2.02 1.10 -1.33; Nb -0.33 2.26 -1.45; Nb 2.77 -0.79 0.40; Nb 0.71 -0.71 2.73; Ni -1.86 -2.21 -0.83; Ni -1.40 0.67 2.80; Nb -0.63 2.77 1.69; Nb -1.54 -0.32 -3.03; Ni 0.76 0.70 -3.40"}, "moving_most_across_the_top": "Nb, 2.6 Å from the guest", "at_the_end": {"neighbours": {"Nb": {"count": 5, "shortest_Å": 2.75, "mean_Å": 2.89}, "Ni": {"count": 6, "shortest_Å": 2.39, "mean_Å": 2.52}}, "charge_e": 0.83, "volume_Å³": 3.0, "moment_μB": 0.0}, "jump_Å": 2.23, "neighbours_left_behind": 5, "other_atoms_that_moved_over_1_Å": ["Nb 2.2", "Ni 1.3"], "band": [[0.0, 0.0], [0.5, 0.18], [0.8, 0.47], [1.3, 0.86], [1.5, 0.92], [1.8, 0.82], [2.0, 0.67], [2.2, 0.57]], "other_bands'_tops_eV": ["0.93", "1.43", "1.50 (unfinished)", "1.68 (unfinished)"], "moved_with_spin": false, "rise_in_the_cell's_pressure_from_start_to_top_GPa": 0.75}}], "run_times": ["a search for paths on the learned potential PET-MAD-S 1.6 (101 atoms): 3,326 s on 16 vCPUs (AMD EPYC).", "r²SCAN relaxations and elastic bands in our DFT code, for a guest in a void, 12 runs (101 atoms): 33 to 83 s each on one H100.", "searches for saddles and their ends with a learned potential, and not DFT, 6 runs (101 atoms): 57 to 135 s each on one shared H100.", "searches for lower electronic states, and single points in r²SCAN, PBEsol and RPBE, in our DFT code, 6 runs (101 atoms): 112 to 144 s each on one H100.", "r²SCAN relaxation of an element's crystal in our DFT code (1 atoms): 8 s on 8 vCPUs (AMD EPYC).", "PBEsol relaxation of an element's crystal in our DFT code (1 atoms): 7 s on 8 vCPUs (AMD EPYC).", "RPBE relaxation of an element's crystal in our DFT code (1 atoms): 6 s on 8 vCPUs (AMD EPYC).", "searches for lower electronic states, and single points in r²SCAN, PBEsol and RPBE, in our DFT code, 3 runs (100 atoms): 40 to 52 s each on one H200."]}